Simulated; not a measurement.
{"formula": "CdTi(PO4)2", "space_group": "C2/m", "property": "Bader charges", "method": {"name": "r²SCAN, with Bader's analysis of the density", "program": "our DFT code", "known_error": "In our tests on over 100 crystals, our DFT code's and VASP's mean charges of an element differed by 0.01 e in the median, and by about 0.3 e at most, in perchlorates, where our DFT code's match a calculation with all the electrons."}, "notes": ["Sites are numbered by element in the order of the structure's list, and are given only where an element's atoms differ by 0.05 e or more.", "A Bader charge is not an oxidation state: in a salt it's usually smaller, and in an alloy it also counts how the atoms share the space.", "Our own script averages the atoms' charges, and gives any maximum of the density on a bond between two like atoms of a non-metal or metalloid to those atoms.", "The remaining notes are on the crystal's structure and ground state.", "The gap in r²SCAN is typically 20 to 30% too narrow, by our tests."], "values": {"mean_charges_e": {"Cd": 1.46, "Ti": 2.45, "P": 3.89, "O": -1.46}, "charges_of_unlike_sites_e": {"O1": -1.43, "O2": -1.49, "O3": -1.46}, "mean_basin_volumes_Å3": {"Cd": 15.0, "Ti": 6.8, "P": 2.8, "O": 14.7}}, "structure": {"cell": {"a": 8.04, "b": 5.263, "c": 6.865, "beta": 91.92}, "sites": [["Cd", "2a", 0, 0, 0], ["Ti", "2c", 0, 0, 0.5], ["P", "4i", 0.3482, 0, 0.2696], ["O", "4i", 0.2264, 0, 0.4374], ["O", "4i", 0.2645, 0, 0.0708], ["O", "8j", 0.0396, 0.2599, 0.706]], "relaxed_in": "r²SCAN", "starting_structure": "a calculated one from the Alexandria database"}, "ground_state": {"method": "r²SCAN", "program": "our DFT code", "energy_above_hull_meV_per_atom": 5, "magnetic_order": "none"}, "run_times": {"this_property": ["Our DFT code, r²SCAN single point with Bader charges (12 atoms, 288 k-points): 27 s on 4 vCPUs (Intel Xeon)."]}}